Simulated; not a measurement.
{"formula": "Sc5Zr4N10", "space_group": "C2/m", "property": "plasma frequency and Fermi velocity", "method": {"name": "r²SCAN", "program": "The DFT code and BoltzTraP2 26.3.1", "known_error": "In our tests on 28 metals, its plasma frequencies missed the measured ones by 13% in the median and were mostly too high, most of all in the magnets Fe and FeSn, at 1.7 and 2.6 times the measured."}, "notes": ["BoltzTraP2 interpolated the bands from 644 irreducible k-points. The sums over the Fermi surface are at 300 K, without spin–orbit coupling. The plasma frequency is Drude's, unscreened. All electrons are taken to have one mean free path λ, which isn't calculated. Correlations that make electrons heavier are left out."], "structure": {"cell": {"a": 10.162, "b": 4.477, "c": 10.151, "beta": 90.08}, "sites": [["Sc", "2a", 0, 0, 0], ["Sc", "4i", 0.302, 0, 0.0963], ["Sc", "4i", 0.3998, 0, 0.7992], ["Zr", "4i", 0.0931, 0, 0.6952], ["Zr", "4i", 0.1999, 0, 0.4029], ["N", "2b", 0, 0.5, 0], ["N", "2c", 0, 0, 0.5], ["N", "4i", 0.0995, 0, 0.2029], ["N", "4i", 0.199, 0, 0.9003], ["N", "4i", 0.2837, 0, 0.6041], ["N", "4i", 0.3939, 0, 0.2875]], "relaxed_in": "r²SCAN", "starting_structure": "a calculated one from the Materials Project"}, "values": {"plasma_frequency_eV": 2.73, "rms_fermi_velocity_1e5_m_per_s": 5.47, "resistivity_times_mean_free_path_1e-16_ohm_m2": 37.0, "lowest_plasma_frequency_eV": 2.3, "highest_plasma_frequency_eV": 3.19, "resistivity_times_mean_free_path_along_best_axis_1e-16_ohm_m2": 28.7, "resistivity_times_mean_free_path_along_worst_axis_1e-16_ohm_m2": 50.0}, "ground_state": {"method": "r²SCAN", "program": "dft", "energy_above_hull_meV_per_atom": 45, "magnetic_order": "none"}, "notes_on_the_results": {"notes": ["The plasma frequency is 3.19 eV along b, 2.63 at 35° from the normal to the ab plane and 2.30 at 35° from a, with a root mean square of 2.73.", "The resistivity times λ is 28.7 × 10⁻¹⁶ Ω m² along b, 38.1 at 35° from the normal to the ab plane and 50.0 at 35° from a, with a harmonic mean of 37.0."]}, "run_times": {"this_property": ["r²SCAN single point with band energies, 5 runs (19 atoms, 192 k-points): from 15 s (bands at 112 k-points) to 40 s (bands at 644 k-points) on 16 vCPUs (AMD EPYC), summing to 2.1 min.", "BoltzTraP2, band interpolation and Boltzmann transport, 3 runs (19 atoms, 4 bands): from 3 s (112 irreducible k-points) to 4 s (644 irreducible k-points) on 4 vCPUs (AMD EPYC), summing to 10 s.", "Together these used 34 vCPU-minutes."]}}